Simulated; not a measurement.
{"formula": "La5Sn2Ge2", "space_group": "Cmce", "property": "electric field gradients and quadrupole couplings", "method": {"name": "r²SCAN", "program": "dft", "known_error": "In our tests on 74 crystals, none a known magnet or with a U, 83 quadrupole couplings lay typically 10% from the measured ones, but small ones can be far off, and in four salts with nearly degenerate d orbitals Fe's Mössbauer splittings were mostly 1.6 to 3 times too large."}, "notes": ["The gradients are for atoms at rest. Vzz is the tensor's principal value of largest size. A coupling is the size of eQVzz/h, for the isotope's tabulated quadrupole moment Q (Stone, IAEA, INDC(NDS)-0833, 2021). A site's number counts its element's sites in the structure's order.", "Spin–orbit coupling is left out, which can move the gradients at and beside Sn. In our tests it moved some heavy elements' by next to nothing, and Bi's in Bi₂Se₃ by over half.", "The gradients are those of the magnetic state, whose order, uneven filling of the orbitals or slight distortion can give a site a gradient or an asymmetry that the structure's symmetry forbids. Where it makes a site's atoms differ, the largest is given. An NQR line leaves out the hyperfine field of that order, which would split it.", "The remaining notes are on the crystal's structure and ground state.", "r²SCAN can give a metal moments that are too large, or that the real one lacks, and can choose the wrong order."], "caution": "Some of these results are doubtful; see the notes after them.", "values": {"sites": {"La1": {"Vzz_1e21_V_per_m2": -4.54, "asymmetry": 0.19, "Vzz_axis": "along a (towards a neighbouring Sn)", "isotope": "139La", "quadrupole_coupling_size_MHz": 22.6, "highest_NQR_line_MHz": 4.82}, "La2": {"Vzz_1e21_V_per_m2": 6.34, "asymmetry": 0.28, "Vzz_axis": "at 25° to its shortest bond (to Ge)", "isotope": "139La", "quadrupole_coupling_size_MHz": 31.6, "highest_NQR_line_MHz": 6.71}, "Sn": {"Vzz_1e21_V_per_m2": 9.84, "asymmetry": 0.36}, "Ge": {"Vzz_1e21_V_per_m2": 11.9, "asymmetry": 0.08, "isotope": "73Ge", "quadrupole_coupling_size_MHz": 56.3, "highest_NQR_line_MHz": 9.37}}}, "structure": {"cell": {"a": 16.12, "b": 8.364, "c": 8.398}, "sites": [["La", "4a", 0, 0, 0], ["La", "16g", 0.1334, 0.1754, 0.3273], ["Sn", "8d", 0.207, 0, 0], ["Ge", "8f", 0, 0.1164, 0.6171]], "relaxed_in": "r²SCAN", "starting_structure": "a calculated one from the Alexandria database"}, "ground_state": {"method": "r²SCAN", "program": "dft", "energy_above_hull_meV_per_atom": 40, "magnetic_order": "ferromagnetic", "kind_of_order_is_decided_in_this_method": false}, "notes_on_the_results": {"notes": ["At Sn and Ge, a coarser mesh of k-points may change the gradient by up to a quarter, or by 0.04 × 10²¹ V/m² where it is small.", "The remaining notes are on the crystal's structure and ground state.", "The magnetic order is undecided, since the lowest states are too close to rank with confidence."]}, "run_times": {"this_property": ["r²SCAN single point with electric field gradients, 2 runs (18 atoms, spin-polarised): 90 s (180 k-points) and 2.5 min (320 k-points) on 16 vCPUs (AMD EPYC)."]}}